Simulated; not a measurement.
{"formula": "C2H12N6O6S2Zn", "space_group": "Fdd2", "property": "Bader charges", "method": {"name": "r²SCAN+rVV10, with Bader's analysis of the density", "program": "our DFT code", "known_error": "In our tests on over 100 crystals, our DFT code's and VASP's mean charges of an element differed by 0.01 e in the median, and by about 0.3 e at most, in perchlorates, where our DFT code's match a calculation with all the electrons."}, "notes": ["A Bader charge is not an oxidation state: in a salt it's usually smaller, and in an alloy it also counts how the atoms share the space.", "Our own script averages the atoms' charges, and gives any maximum of the density on a bond between two like atoms of a non-metal or metalloid to those atoms.", "The remaining notes are on the crystal's structure and ground state.", "The gap in r²SCAN+rVV10 is typically 20 to 30% too narrow, by our tests."], "values": {"mean_charges_e": {"Zn": 1.37, "C": 1.85, "O": -1.37, "N": -1.33, "H": 0.49, "S": 2.59}, "mean_basin_volumes_Å3": {"Zn": 11.3, "C": 4.5, "O": 16.1, "N": 17.5, "H": 2.8, "S": 13.4}}, "structure": {"cell": {"a": 11.853, "b": 14.313, "c": 14.194}, "sites": [["Zn", "8a", 0, 0, 0.0019], ["C", "16b", 0.118, 0.1147, 0.5629], ["O", "16b", 0.0379, 0.0932, 0.0964], ["O", "16b", 0.0998, 0.2247, 0.0009], ["O", "16b", 0.1195, 0.2272, 0.1717], ["N", "16b", 0.0405, 0.1144, 0.6307], ["N", "16b", 0.0554, 0.2966, 0.8103], ["N", "16b", 0.1195, 0.1822, 0.4987], ["H", "16b", 0.0156, 0.3325, 0.1366], ["H", "16b", -0.0013, 0.2928, 0.7569], ["H", "16b", 0.0511, 0.0695, 0.6851], ["H", "16b", 0.0608, 0.2444, 0.858], ["H", "16b", 0.0531, 0.227, 0.4962], ["H", "16b", 0.076, 0.4277, 0.6938], ["S", "16b", 0.115, 0.4142, 0.332]], "relaxed_in": "r²SCAN+rVV10", "starting_structure": "a measured one from the Crystallography Open Database"}, "ground_state": {"method": "r²SCAN+rVV10", "program": "our DFT code", "energy_above_hull_meV_per_atom": 83, "magnetic_order": "none"}, "notes_on_the_results": {"notes": ["The basins leave out 6% of the cell, where the density is under 0.001 electrons per bohr³."]}, "run_times": {"this_property": ["Our DFT code, r²SCAN+rVV10 single point with Bader charges (58 atoms, 4×4×4 k-mesh): 38 s on 16 vCPUs (AMD EPYC)."]}}